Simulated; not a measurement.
{"formula": "Tl2PbCr2O8", "space_group": "R-3m", "property": "orbital make-up of the electronic states", "method": {"name": "r²SCAN, with Löwdin's projections of the states", "program": "our DFT code", "known_error": "In our tests on 61 crystals, our DFT code and VASP agreed within 0.05 eV on a centre and 1 point on a share nine times in ten, but another choice of orbitals often changes a share by 10 to 60% of itself, and typically moves a centre by 0.1 eV, or by 0.3 for an early metal's d and 0.7 for a metal's p."}, "notes": ["Our DFT code projects the states on free atoms' orbitals, made orthogonal by Löwdin's method, and our own script averages over energy, so counts and shares are approximate.", "A shell's centre is the mean energy of the middle 80% of its filled states, over all its element's atoms, and its marks are the means around their 10% and 90% points. Its count includes its share of the bonds, so a formally empty shell has one too.", "What a shell has below the lowest energy that is counted, as in the 2s bands of N, O and F, is left out, so its count can be short.", "Energies are from the valence-band top, and states are counted down to −12 eV, or −17 for Tl 6s and Pb 6s. A shell may have gaps between its marks, so its centre is a mean and needn't be a level. Weight in a distant band can pull a mark far out, and the centre too.", "The shares of the highest filled and the lowest empty state are means over any states that are degenerate with them. Those within 0.3 eV can differ, since a flatter band nearby can outweigh that state.", "The rest of the states lies in shells that aren't named, such as most elements' outer s, or in no orbital, as between the atoms. Most metals' empty p shells aren't projected on, so their neighbours' counts and shares take in part of that weight.", "These states are calculated without spin–orbit coupling, which would split Pb 6p and Tl 6p.", "The remaining notes are on the crystal's structure and ground state.", "The gap in r²SCAN is typically 20 to 30% too narrow, by our tests.", "With spin–orbit coupling a gap in r²SCAN is usually too narrow, so it needn't be nearer the real one than the gap without."], "structure": {"cell": {"a": 5.747, "c": 21.72}, "sites": [["Tl", "6c", 0, 0, 0.2008], ["Pb", "3a", 0, 0, 0], ["Cr", "6c", 0, 0, 0.3959], ["O", "6c", 0, 0, 0.3211], ["O", "18h", 0.1569, 0.8431, 0.5794]], "relaxed_in": "r²SCAN", "starting_structure": "a calculated one from the Materials Cloud three-dimensional crystals database, as copied in the data set Massive Atomic Diversity"}, "values": {"filled_shells": {"Tl 6s": {"electrons_per_atom": 1.8, "centre_eV": -2.33, "lower_mark_eV": -5.2, "upper_mark_eV": -0.3}, "Tl 6p": {"electrons_per_atom": 0.5, "centre_eV": -3.3, "lower_mark_eV": -5.1, "upper_mark_eV": -1.1}, "Pb 6s": {"electrons_per_atom": 1.9, "centre_eV": -5.4, "lower_mark_eV": -6.9, "upper_mark_eV": -0.8}, "Pb 6p": {"electrons_per_atom": 0.7, "centre_eV": -3.51, "lower_mark_eV": -4.7, "upper_mark_eV": -1.4}, "Cr 3d": {"electrons_per_atom": 3.9, "centre_eV": -3.91, "lower_mark_eV": -4.8, "upper_mark_eV": -2.4}, "O 2p": {"electrons_per_atom": 4.7, "centre_eV": -2.42, "lower_mark_eV": -4.5, "upper_mark_eV": -0.8}}, "shares_within_0.3_eV_of_the_valence_band_top_percent": {"O 2p": 66, "Tl 6s": 22, "Pb 6s": 7, "Cr 3d": 3, "the rest": 2}, "shares_within_0.3_eV_of_the_conduction_band_bottom_percent": {"Cr 3d": 55, "O 2p": 25, "Pb 6p": 13, "Tl 6p": 5, "the rest": 3}, "shares_of_the_highest_filled_state_percent": {"O 2p": 68, "Tl 6s": 22, "Pb 6s": 7, "Cr 3d": 2, "the rest": 1}, "shares_of_the_lowest_empty_state_percent": {"Cr 3d": 57, "O 2p": 21, "Pb 6p": 16, "Tl 6p": 5, "the rest": 2}}, "ground_state": {"method": "r²SCAN", "program": "our DFT code", "energy_above_hull_meV_per_atom": 0, "magnetic_order": "none"}, "run_times": {"this_property": ["Our DFT code, r²SCAN single point with density of states (13 atoms, 5×5×5 k-mesh, 12×12×12 k-mesh for the density of states): 17 s on 16 vCPUs (AMD EPYC)."]}}